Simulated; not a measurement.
{"formula": "NaBa3RuO6", "space_group": "R-3c", "property": "band gap and magnetic moments under pressure", "method": {"name": "r²SCAN, from cells of slightly less and more volume with the shape and atoms relaxed, at 0 K", "program": "dft", "known_error": "In our tests of r²SCAN on nine mostly stiff crystals without moments, the gap's dE/d ln V was on average 1.0 eV from the measured one and its dE/dP 7 meV per GPa, though a soft crystal's error per GPa can be many times that, and those tests say nothing of a magnet's slopes."}, "notes": ["The remaining notes are on the crystal's structure and ground state.", "r²SCAN can choose the wrong magnetic order, or give one to a crystal that really has none."], "caution": "Some of these results are doubtful; see the notes after them.", "values": {"gap_slope_with_pressure_meV_per_GPa": -7.3, "gap_slope_with_log_volume_eV": 0.68, "least_direct_gap_slope_with_log_volume_eV": 0.76, "log_moment_slope_with_log_volume": 0.09, "hydrostatic_bulk_modulus_GPa": 93.3}, "structure": {"cell": {"a": 10.145, "c": 11.867}, "sites": [["Na", "6a", 0, 0, 0.25], ["Ba", "18e", 0.3565, 0, 0.25], ["Ru", "6b", 0, 0, 0], ["O", "36f", 0.0173, 0.1664, 0.4017]], "relaxed_in": "r²SCAN", "starting_structure": "a measured one from the Crystallography Open Database"}, "ground_state": {"method": "r²SCAN", "program": "dft", "energy_above_hull_meV_per_atom": 0, "band_gap_eV": 1.65, "magnetic_order": "antiferromagnetic"}, "notes_on_the_results": {"notes": ["With 2% less and more volume (steps of 0.02 in ln V), and the shape and atoms relaxed, in the same magnetic order, the pressure changes by +1.95 and −1.78 GPa, which is a bulk modulus of 93.3 GPa. Each 1% of volume changes a by 0.30% and c by 0.40%.", "The r²SCAN gap changes by −14 meV when squeezed and by +13 meV when stretched, so dE/d ln V is 0.68 eV and dE/dP is −7.3 meV per GPa.", "The least direct gap changes by −16 meV when squeezed and by +14 meV when stretched, so its dE/d ln V is 0.76 eV and its dE/dP is −8.1 meV per GPa.", "The integral of the spin density's size, which is 0.28 μB per atom, changes by −0.18% when squeezed and by +0.18% when stretched, so d ln m/d ln V is 0.09.", "A slope of under 1 eV in the volume is within the method's error, so even its sign is unsure.", "The remaining notes are on the crystal's structure and ground state.", "Without a U, the gap in r²SCAN of a compound with moments on an open d shell can be several times too narrow.", "The ground state leaves out spin–orbit coupling, which is strong on Ru, and can change or remove the moments, and with them the order and any gap."]}, "run_times": {"this_property": ["r²SCAN relaxation in a fixed cell, 5 runs (22 atoms, 112 k-points, spin-polarised): from 18 s (2 steps) to 32 s (4 steps) on 16 vCPUs (AMD EPYC), summing to 2.2 min.", "r²SCAN single point with band energies, 3 runs (22 atoms, 112 k-points, bands at 30 k-points, spin-polarised): 19 to 25 s each on 16 vCPUs (AMD EPYC), summing to 65 s.", "Together these used 52 vCPU-minutes."]}}